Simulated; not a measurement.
{"formula": "Ca2Pd6B", "space_group": "Fm-3m", "property": "Bader charges", "method": {"name": "r²SCAN, with Bader's analysis of the density", "program": "our DFT code", "known_error": "In our tests on over 100 crystals, our DFT code's and VASP's mean charges of an element differed by 0.01 e in the median, and by about 0.3 e at most, in perchlorates, where our DFT code's match a calculation with all the electrons."}, "notes": ["A Bader charge is not an oxidation state: in a salt it's usually smaller, and in an alloy it also counts how the atoms share the space.", "Our own script averages the atoms' charges, and gives any maximum of the density on a bond between two like atoms of a non-metal or metalloid to those atoms.", "Electrons between the atoms, as in an electride, count as an atom's unless the density has a maximum there."], "values": {"mean_charges_e": {"Ca": 1.35, "Pd": -0.48, "B": 0.21}, "mean_basin_volumes_Å3": {"Ca": 11.7, "Pd": 18.9, "B": 6.5}}, "structure": {"cell": {"a": 8.303}, "sites": [["Ca", "8c", 0.25, 0.25, 0.25], ["Pd", "24e", 0.2556, 0, 0], ["B", "4a", 0, 0, 0]], "relaxed_in": "r²SCAN", "starting_structure": "a calculated one from the Alexandria database"}, "ground_state": {"method": "r²SCAN", "program": "our DFT code", "energy_above_hull_meV_per_atom": 0, "magnetic_order": "none"}, "run_times": {"this_property": ["Our DFT code, r²SCAN single point with Bader charges (9 atoms, 9×9×9 k-mesh): 16 s on 4 vCPUs (AMD EPYC)."]}}